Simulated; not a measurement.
{"formula": "Sc12MgCo6", "space_group": "Im-3", "property": "magnetic ordering temperature, exchange couplings and magnons", "method": {"name": "r²SCAN linear response, with a classical Monte Carlo", "program": "The DFT code and UppASD 6.0.2"}, "notes": ["The spins are turned slightly, with all the electrons free to relax, and the energy is mapped on E = −Σ J e·e over pairs of unit vectors, so a positive J favours parallel spins.", "The Curie–Weiss temperature is much rougher than an ordering temperature, and can have the wrong sign where couplings compete.", "A coupling's neighbours are the number of such pairs that an atom of its first site has, on average.", "The remaining notes are on the crystal's structure and ground state.", "r²SCAN puts the magnetic metals Cr, Fe and Co too low in energy beside many of their compounds, so one that has been made can seem unstable, most of all where that element is among its competing phases.", "r²SCAN can give a metal moments that are too large, or that the real one lacks, and can choose the wrong order."], "caution": "Some of these results are doubtful; see the notes after them.", "values": {"curie_temperature_K": 190, "mean_field_temperature_K": 264, "curie_weiss_temperature_K": 264, "model_keeps_the_order": true, "magnon_bandwidth_meV": 296, "mean_spins_by_hirshfeld_partitioning_μB": {"Co": 0.66}, "chief_couplings": [{"pair": "Co–Co", "distance_Å": 2.15, "neighbours": 1, "J_meV": 25.5}, {"pair": "Co–Co", "distance_Å": 3.61, "neighbours": 4, "J_meV": 3.6}, {"pair": "Co–Co", "distance_Å": 5.7, "neighbours": 4, "J_meV": 3.9}, {"pair": "Co–Co", "distance_Å": 5.78, "neighbours": 8, "J_meV": 1.2}, {"pair": "Co–Co", "distance_Å": 6.82, "neighbours": 4, "J_meV": -0.9}, {"pair": "Co–Co", "distance_Å": 9.04, "neighbours": 2, "J_meV": 1.0}, {"pair": "Co–Co", "distance_Å": 9.04, "neighbours": 4, "J_meV": 0.6}]}, "structure": {"cell": {"a": 9.039}, "sites": [["Sc", "24g", 0, 0.1965, 0.2994], ["Mg", "2a", 0, 0, 0], ["Co", "12e", 0.1188, 0, 0.5]], "relaxed_in": "r²SCAN", "starting_structure": "a calculated one from the Alexandria database"}, "ground_state": {"method": "r²SCAN", "program": "dft", "energy_above_hull_meV_per_atom": 89, "magnetic_order": "ferrimagnetic"}, "notes_on_the_results": {"notes": ["In this calculation it is a metal. The moments on Sc (0.34 μB) and Mg (0.20 μB) count as induced, and not as spins. Induced moments are by Hirshfeld's partitioning. The spins of Co are given the atoms' own moments, by Hirshfeld's partitioning, since the DFT code's figure for the moment that turns with each is much smaller, or of the other sign. The magnons depend on that choice, and are rough.", "All of one atom's couplings add up to: Co +68.4 meV. The model fades them out between 12 and 24 Å, and each sum is of the faded ones, though the chief couplings are given whole.", "In the model this order is stable against every small turn, so no spiral, canting or other order lies lower.", "Moments this small change their size as they turn, which the model leaves out, so the temperatures may be wrong by a factor of two or more.", "The magnons are from linear spin-wave theory without anisotropy, and the stiffness D of ħω = Dq² is 7680 meV Å². That is an exchange stiffness A of 2.9 pJ/m. The stiffness is for the crystal's own net moment, which is 0.09 times the sum of the model's spins. With the two so far apart, neither stiffness is given as a value. The higher magnons would be broadened by the electrons' spin flips. The model holds these small moments at a fixed size, so its magnons may be far off.", "The response is on a k-mesh of 256 points, with a smearing of 0.1 eV.", "A metal's distant couplings converge slowly. In our test on 142 metals of up to 16 atoms, by the force theorem, a k-mesh 1.5 times as fine, with the couplings faded out by 36 Å, changed the mean-field temperature by a median 1%. It changed those stiffnesses and magnon speeds that we would give as values by a median 3%, and one in ten by over 14%, and it reversed the order's stability against small turns in 9 of the metals."]}, "run_times": {"this_property": ["r²SCAN single point (19 atoms, 4×4×4 k-mesh, spin-polarised, light settings): 46 s on 4 vCPUs (Intel Xeon).", "r²SCAN single point with exchange couplings (19 atoms, 256 k-points, spin-polarised): 11 min on 16 vCPUs (Intel Xeon).", "UppASD, classical Heisenberg Monte Carlo temperature scan with the model's ground state and spin waves (6 spins and 2,823 couplings per cell, supercells of some thousands of spins): 7.4 min on 2 vCPUs (AMD EPYC).", "Together these used 3.2 vCPU-hours."]}}